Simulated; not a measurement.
{"formula": "Ca2Rh12Si7", "space_group": "P-6", "property": "optical response and colour of a metal", "method": {"name": "r²SCAN", "program": "dft", "known_error": "In our tests on 21 metals, its reflectance near 633 nm missed the measured one by 4 percentage points in the median, but by 19 to 28 in copper, TiN and AuAl₂, and in an earlier test by 38 in VN."}, "notes": ["The spectrum is that of independent particles, without local fields or spin–orbit coupling. The free electrons' damping isn't calculated, but taken as 0.1 eV. The transitions between bands are smeared by 0.1 eV, and their lifetimes, which would smooth peaks and dips, are left out.", "A reflectance is a flat surface's at normal incidence, and the colour is that of its mirror reflection in daylight. They and ε are means over polarisations. The film is free-standing and has that mean ε, and the sunlight is AM1.5G. The sphere is far smaller than the wavelength, and a value for a range is a mean over photon energy.", "The lowest plasmon is taken as the first energy at which ε₁ rises through zero with an ε₂ under 2, or under 5 if that zero is sharp. The strongest peak of energy loss can lie far higher. Over 8 eV ε₁ often grazes zero, so the plasmon can be many eV wide, and another zero could have counted. Its energy hasn't been tested against measurement."], "caution": "The crystal's structure or ground state is in some doubt; see the notes after the results.", "structure": {"cell": {"a": 9.604, "c": 3.86}, "sites": [["Ca", "1a", 0, 0, 0], ["Ca", "1d", "1/3", "2/3", 0.5], ["Rh", "3j", 0.1051, 0.3977, 0], ["Rh", "3j", 0.3908, 0.2115, 0], ["Rh", "3k", 0.0526, 0.7726, 0.5], ["Rh", "3k", 0.5426, 0.1101, 0.5], ["Si", "1e", "2/3", "1/3", 0], ["Si", "3j", 0.0691, 0.6243, 0], ["Si", "3k", 0.2697, 0.043, 0.5]], "relaxed_in": "r²SCAN", "starting_structure": "a guess, made by putting other elements into another crystal's structure, and relaxing or resizing it with learned potentials"}, "values": {"unscreened_plasma_energy_of_free_electrons_eV": 2.0, "least_unscreened_plasma_energy_over_polarisations_eV": 1.79, "polarisation_of_plasmon_and_onset": "along c", "lowest_plasmon_eV": 18.72, "interband_onset_eV": null, "reflectance_percent": {"450 nm": 53, "550 nm": 54, "633 nm": 57, "650 nm": 56}, "permittivity_at_633_nm": {"ε1": -1.1, "ε2": 23}, "interband_ε2": {"0.5 eV": 81, "0.75 eV": 49, "1 eV": 41, "1.25 eV": 38, "1.5 eV": 30, "2 eV": 22, "3 eV": 13, "5 eV": 6.2}, "plasmonic_quality_−ε1/ε2_at_633_nm": 0.05, "colour_CIELAB": {"L*": 79, "a*": 1, "b*": 2, "C*": 2}, "sunlight_absorbed_by_an_opaque_piece_percent": 41, "daylight_through_a_10_nm_film_percent": 23, "width_of_hyperbolic_range_eV": 0.0, "absorption_of_a_small_sphere_in_water_um2_per_um3": {"400 to 700 nm": 16, "700 to 1350 nm": 4.6}, "mean_interband_ε2_from_800_to_2500_nm": 44}, "ground_state": {"method": "r²SCAN", "program": "dft", "energy_above_hull_meV_per_atom": 0, "magnetic_order": "none"}, "notes_on_the_results": {"notes": ["The free electrons' plasma energy is 2.00 eV (1.8 across c and 2.4 along c). The plasmon is given for light polarised along c, where the crystal conducts best. That polarisation's ε₁ first rises through zero at 0.83 eV, but with an ε₂ of 36 that is too damped to count as a plasmon. The lowest zero that is sharp, or has little loss, is the plasmon at 18.72 eV.", "For light polarised along c, the ε₂ of the transitions between bands is already over 1 at 0.3 eV, the lowest energy that is looked at, so no onset is given. A clear window, in which it stays under 1 just above the plasmon, is looked for only where the plasmon lies under 5 eV.", "The absorption of a small sphere of it in water has no strong, clear peak between 0.5 and 5 eV, but rises to 62 μm² per μm³ by 5 eV. The sphere's plasmon needs ε₁ near −3.5 and a small ε₂.", "From 3.21 eV to 3.83 eV, ε₁ is negative for one polarisation and positive for another, and that is the widest of several such stretches. But to count as hyperbolic it has to be larger in size than ε₂ in both, and no such range is 0.05 eV wide. Within that stretch it comes nearest at 3.56 eV, where ε is −2.3 + 8.8i across c and 0.97 + 10i along c.", "The remaining notes are on the crystal's structure and ground state.", "Learned potentials relaxed some other structures of this formula and put them higher, and DFT didn't calculate them, so one may still be lower."]}, "run_times": {"this_property": ["r²SCAN single point with independent-particle optics (21 atoms, 275 k-points, 292 bands, k·p interpolation between the k-points): 96 s on 16 vCPUs (AMD EPYC)."]}}